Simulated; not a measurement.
{"formula": "Bi2Fe4O9", "space_group": "Pbam", "property": "electric field gradients and quadrupole couplings", "method": {"name": "r²SCAN+U (U = 2.5 eV on Fe)", "program": "dft", "known_error": "In our tests on 74 crystals, none a known magnet or with a U, 83 quadrupole couplings lay typically 10% from the measured ones, but small ones can be far off, and in four salts with nearly degenerate d orbitals Fe's Mössbauer splittings were mostly 1.6 to 3 times too large."}, "notes": ["The gradients are for atoms at rest. Vzz is the tensor's principal value of largest size. A coupling is the size of eQVzz/h, for the isotope's tabulated quadrupole moment Q (Stone, IAEA, INDC(NDS)-0833, 2021, and for Bi arXiv:2503.19488). A site's number counts its element's sites in the structure's order. The gradients are calculated with harder PAW data than usual, which can change the gradients at elements other than Bi by about a tenth.", "Spin–orbit coupling is left out, which can move the gradients at and beside Bi. In our tests it moved some heavy elements' by next to nothing, and Bi's in Bi₂Se₃ by over half.", "The remaining notes are on the crystal's structure and ground state.", "A non-collinear magnetic order, of which none was calculated, may be lower.", "In our tests on oxides, the gap in r²SCAN with a U missed measured ones by 0.5 eV on average, and was about as often too wide as too narrow.", "r²SCAN+U can choose the wrong magnetic order, or give one to a crystal that really has none."], "caution": "Some of these results are doubtful; see the notes after them.", "values": {"sites": {"Bi": {"Vzz_1e21_V_per_m2": -55.2, "asymmetry": 0.04, "isotope": "209Bi", "quadrupole_coupling_size_MHz": 563, "highest_NQR_line_MHz": 93.8}, "Fe1": {"Vzz_1e21_V_per_m2": -2.08, "asymmetry": 0.28}, "Fe2": {"Vzz_1e21_V_per_m2": -5.24, "asymmetry": 0.02}, "O1": {"Vzz_1e21_V_per_m2": 4.05, "asymmetry": 0.46, "isotope": "17O", "quadrupole_coupling_size_MHz": 2.51, "highest_NQR_line_MHz": 0.724}, "O2": {"Vzz_1e21_V_per_m2": 4.01, "asymmetry": 0.86, "isotope": "17O", "quadrupole_coupling_size_MHz": 2.48, "highest_NQR_line_MHz": 0.671}, "O3": {"Vzz_1e21_V_per_m2": -4.69, "asymmetry": 0.49, "isotope": "17O", "quadrupole_coupling_size_MHz": 2.9, "highest_NQR_line_MHz": 0.835}, "O4": {"Vzz_1e21_V_per_m2": -5.55, "asymmetry": 0.8, "isotope": "17O", "quadrupole_coupling_size_MHz": 3.44, "highest_NQR_line_MHz": 0.94}}}, "structure": {"cell": {"a": 8.034, "b": 8.462, "c": 6.036}, "sites": [["Bi", "4g", 0.1795, 0.3245, 0], ["Fe", "4e", 0, 0, 0.2592], ["Fe", "4h", 0.1474, 0.6638, 0.5], ["O", "2d", 0, 0.5, 0.5], ["O", "4g", 0.1504, 0.0692, 0], ["O", "4h", 0.1339, 0.0932, 0.5], ["O", "8i", 0.1304, 0.7939, 0.2415]], "relaxed_in": "r²SCAN+U (U = 2.5 eV on Fe)", "starting_structure": "a measured one from the Crystallography Open Database"}, "ground_state": {"method": "r²SCAN+U", "program": "dft", "energy_above_hull_meV_per_atom": 0, "magnetic_order": "antiferromagnetic"}, "notes_on_the_results": {"notes": ["By Löwdin's projections, Bi's p orbital along the axis of Vzz holds 0.70 electrons, and the two across it 0.52 each on average. These counts move charge from anions to cations, so they compare only between sites with like neighbours, and to about 0.03 electron. So small an imbalance says little about the gradient.", "The gradients are those of the magnetic state, whose order, uneven filling of the orbitals or slight distortion can give a site a gradient or an asymmetry that the structure's symmetry forbids. Where it makes a site's atoms differ, the largest is given. Vzz runs from −55.2 to −52.0 at Bi, from +3.81 to +4.01 at O2, from −4.69 to −4.54 at O3 and from −5.55 to +5.49 at O4. An NQR line leaves out the hyperfine field of that order, which would split it.", "Where the asymmetry is near 1, Vzz's sign and axis say little.", "The remaining notes are on the crystal's structure and ground state.", "In its magnetic order, a distortion shifts atoms by up to 0.01 Å, which is averaged out in the structure that is given."]}, "run_times": {"this_property": ["r²SCAN+U single point with electric field gradients (60 atoms, 54 k-points, spin-polarised, 800 eV cutoff): 9.2 min on 16 vCPUs (AMD EPYC).", "r²SCAN+U single point (60 atoms, 54 k-points, spin-polarised): 3.3 min on 16 vCPUs (AMD EPYC).", "Together these used 3.3 vCPU-hours."]}}